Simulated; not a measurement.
{"step": "(CH3)3CNH2* → CH3C(CH2)(CH3)NH2* + H*", "covered_by": "hfac*, 2 in the cell, or 1.3 a nm²", "abbreviations": {"hfac": "hexafluoroacetylacetonate, C5HO2F6"}, "face": "Rh(111)", "about": "Part of a network of reactions for the thermal atomic layer deposition of Rh on itself. The slab was cut from the crystal at rev-vdW-DF2's lattice (a = 3.811 Å), and is 6.6 Å thick, with its lowest 50% of atoms held. In rev-vdW-DF2's tests of this slab with Cl, CO and an adatom, a finer k-mesh than the energies' moved an energy of adsorption by up to 0.01 eV (0.6%), a wider cell (where the site was the same) by 0.04 eV (2.1%), and more held layers by 0.06 eV (3.0%), where the percentages are of those energies' mean size. The clean slab has no moment in rev-vdW-DF2, but r²SCAN+rVV10 has a magnetic state that is 3 meV an atom lower, which isn't used.", "method": "Plane-wave PAW DFT in our DFT code. rev-vdW-DF2 made the structures and vibrations, from starts that learned potentials proposed, and r²SCAN+rVV10, optB88-vdW and RPBE are single points on those structures. optB88-vdW is close kin to rev-vdW-DF2, so their agreement shows little. RPBE has no dispersion, so it binds large fragments too weakly, to the slab and to each other. A star marks what is adsorbed. Energies are electronic, with no zero-point energy unless they say so. PET-MAD ran with D3 dispersion. The slab is Rh100, with its lowest 50 atoms held, in a cell of 1.57 nm² by 25 Å, with a dipole correction. Its k-mesh is 2×2 shifted for structures and 3×3 for energies, which are extrapolated from a Gaussian smearing of 0.2 eV. Each energy had a search for lower electronic states. rev-vdW-DF2's also tested for a magnet, and the other methods have spin only where it found one. In a bond or a structure the slab's atoms are marked (s) and the layer's (l), and z is from the slab's highest atom under the layer alone. Atoms count as bonded within 1.22 times the sum of their covalent radii plus 0.1 Å, and hollows of different stacking aren't told apart. Wavenumbers are with the slab held still, so by the reduced mass the stretch of a bond to one of its atoms is too low, by up to about half where that atom is much the lighter. The layer is held still too, so the stretch of a heavy atom's bond to one of its light atoms can be several times too low. The layer's copies are spectators, and whatever the equation names is added to them. Every structure has that same count, which stay whole on the slab but are arranged anew, and its energy is taken against the layer alone, as its own search arranged it, which needn't be the lowest way. What is added can squeeze the spectators into the rest of a small cell, which can cost more than on a wide face at this coverage. Only a metal atom that is added, bare or in a complex, may bond to spectators, and not if one of its ligands is their like. Any other bond to one counts as another species, and so as another step. Whether such a layer would form, or last at a process's temperature, isn't tested here. Each reactant and product is at its lowest found, in a cell of its own with the whole layer.", "the_layer_alone_in_rev-vdW-DF2": {"copies_by_their_bonds": {"C to 1 Rh (×3); O to 1 Rh; O to 2 Rh": 2}}, "search": "The learned potential PET-MAD began 18 scans and 40 guesses with the bonds half made, tried tops in 64 further arrangements of the spectators, and refined the lowest. DFT tried 3 of its lowest paths, and a lower one may exist. Moves between sites, of the spectators too, are taken to be faster than the step.", "known_errors": ["Against 15 barriers of small molecules on Ru, Rh, Ir and NiAl, derived from measurements (three are those of functionals that match molecular beams, one of them RPBE), the mean absolute error was 0.41 eV (46% of the mean size) in rev-vdW-DF2, 0.50 (55%) in r²SCAN+rVV10, 0.35 (39%) in optB88-vdW and 0.16 (18%) in RPBE. On average rev-vdW-DF2 put the 7 from the gas 0.56 eV (77%) too low, the 5 splittings on the surface 0.29 eV (31%) too low and the 3 recombinations 0.28 eV (22%) too high. In rev-vdW-DF2, 29 differences between them of over 0.2 eV (0.87 on average) were 58% off, and 86% had the right sign. So rev-vdW-DF2 missed our pass mark (0.2 eV and 25%, with differences under 50% off and 85% right in sign). RPBE met it. Trends between faces are barely tested. No measured case had a halogen, a precursor or a large ligand, or was on Mo or a silicide.", "That check is of clean faces. Among spectators only two values were checked, water's binding among O on Ru and CO's barrier to burning among O on Rh (with 0.44 of a layer, against the measured 0.5), and the mean absolute error was 0.18 eV (20% of the mean size) in rev-vdW-DF2, 0.33 (37%) in r²SCAN+rVV10, 0.18 (21%) in optB88-vdW and 0.27 (30%) in RPBE. These are too few for a pass.", "A lower arrangement may exist. A fragment that is no step's reactant has seldom had such a start.", "Of 161 random states and tops on covered faces, a search twice as long from another seed found one lower by over 0.1 eV for 29 (18%), by 1.12 eV at most, and only a higher one for 25. It found one for 1 of the 2 that had none.", "In 14 random cases with no spin in the narrower cells, VASP's r²SCAN+rVV10 gave the saddles' heights over their two ends within 0.008 eV of this program's on average (1.0% of their mean size), and 0.04 eV at worst."], "outcome": "The top is a saddle that was converged on DFT's forces, with a negative curvature along its mode. DFT relaxations from its two sides gave the structures before and after it. Those could stop at 0.05 eV/Å, so either may be a shelf and no true minimum.", "top_above_the_reactants_eV": {"covered": {"rev-vdW-DF2": 0.65, "r²SCAN+rVV10": 0.64, "optB88-vdW": 0.76, "RPBE": 0.75, "range": "0.12 eV, 17% of their mean size (0.12 eV without RPBE)"}, "clean": {"rev-vdW-DF2": 0.64, "r²SCAN+rVV10": 0.6, "optB88-vdW": 0.75, "RPBE": 0.92}}, "top_above_the_free_molecule_eV": {"covered": {"rev-vdW-DF2": -1.2, "r²SCAN+rVV10": -1.48, "optB88-vdW": -1.24, "RPBE": 0.42, "range": "1.90 eV, 175% of their mean size (0.28 eV without RPBE)", "signs": "differ, but only by RPBE's"}, "clean": {"rev-vdW-DF2": -0.8, "r²SCAN+rVV10": -1.06, "optB88-vdW": -0.75, "RPBE": 0.6}}, "rise_of_the_top_from_the_clean_face_eV": {"rev-vdW-DF2": -0.4, "r²SCAN+rVV10": -0.41, "optB88-vdW": -0.49, "RPBE": -0.18, "range": "0.31 eV, 84% of their mean size (0.09 eV without RPBE)", "signs": "agree"}, "rates": {"about": "By transition-state theory, at kT/h over the highest in free energy of the top and the two sides, with no tunnelling, diffusion or count of equivalent paths. Where two fragments meet, a constant is per site, and is to be multiplied by both coverages. The adsorbate's atoms vibrate harmonically on a rigid slab, with imaginary modes and those under 50 cm⁻¹ raised to that, which understates the entropy of what is loosely bound. They leave out the layer's own vibrations and the entropy of its arrangements. The products apart have no energy here, so no rise to them is counted.", "°C": [200, 300, 400], "forward": {"rev-vdW-DF2_zero_point_change_to_the_top_eV": -0.17, "rev-vdW-DF2_prefactor_over_the_top_at_300_°C_per_s": "8.1e+12", "log10_rate_constant_per_s": {"rev-vdW-DF2": [7.7, 8.6, 9.3], "r²SCAN+rVV10": [7.8, 8.7, 9.4], "optB88-vdW": [6.5, 7.7, 8.5], "RPBE": [6.7, 7.8, 8.7], "range": [1.3, 1.0, 0.9], "range_without_RPBE": [1.3, 1.0, 0.9]}}, "from_the_gas": {"about": "Of an ideal gas that is trapped at every collision, and then either leaves or takes this step, on 15 sites a nm². It assumes a free way to where the path begins, which may be a ready hole in the layer, so the real chance may be orders of magnitude lower.", "collisions_per_site_and_s_at_10_Pa": [9400.0, 8600.0, 7900.0], "log10_chance_per_collision_if_the_way_in_is_free": {"rev-vdW-DF2": [0.0, 0.0, 0.0], "r²SCAN+rVV10": [0.0, 0.0, 0.0], "optB88-vdW": [0.0, 0.0, 0.0], "RPBE": [-8.8, -8.1, -7.5], "range": [8.8, 8.1, 7.5], "range_without_RPBE": [0.0, 0.0, 0.0]}}}, "in_rev-vdW-DF2": {"apart": {"(CH3)3CNH2*": "N to 1 Rh", "H*": "H to 3 Rh"}, "along_the_path": {"before": {"eV_against_the_top_on_the_structures_mesh": -0.66, "parting_C1–H3_Å": 1.11, "bonded": "N to 1 Rh"}, "top": {"eV_against_the_top_on_the_structures_mesh": 0.0, "parting_C1–H3_Å": 1.58, "bonded": "C to 1 Rh; H to 1 Rh; N to 1 Rh"}, "after": {"eV_against_the_top_on_the_structures_mesh": -0.36, "parting_C1–H3_Å": 2.38, "bonded": "C to 1 Rh; H to 3 Rh; N to 1 Rh"}}, "at_the_top": {"bonds_to_the_slab_Å": {"C1–Rh(s)": [2.24], "H3–Rh(s)": [1.67], "N14–Rh(s)": [2.14]}, "own_bonds_Å": {"C1–C5": 1.53, "C5–C6": 1.54, "C5–C10": 1.52, "C5–N14": 1.51}, "bader_charge_e": 0.25, "bader_charges_e": {"C1": -0.14, "C5": 0.32, "C6": 0.01, "C10": 0.01, "N14": -0.93}, "work_function_eV": {"the_layer_alone": 5.93, "with_it": 5.2}, "wavenumbers_cm-1": "931i 87 93 101 133 205 225 232 278 325 353 394 423 510 566 612 730 749 884 894 929 973 1016 1066 1082 1114 1166 1213 1302 1349 1365 1379 1393 1421 1441 1449 1566 1668 2799 2944 2965 2973 3014 3021 3034 3041 3297 3359", "to_the_nearest_spectators_Å": ["H2–F(l) 2.37", "H16–F(l) 2.48"], "structure_Å": "C1 0.00 0.00 2.13; H2 0.82 0.73 2.15; H3 -1.05 -0.43 1.03; H4 -0.85 0.46 2.66; C5 0.41 -1.31 2.80; C6 0.98 -0.98 4.19; H7 1.82 -0.29 4.12; H8 0.20 -0.51 4.81; H9 1.31 -1.90 4.70; C10 -0.74 -2.30 2.96; H11 -1.20 -2.57 1.98; H12 -1.53 -1.86 3.58; H13 -0.40 -3.24 3.43; N14 1.50 -1.97 1.99; H15 1.66 -2.92 2.35; H16 2.38 -1.46 2.15; Rh(s) -0.01 0.21 -0.10; Rh(s) 1.34 -2.11 -0.14; F(l) 1.63 2.91 2.61; F(l) 4.66 -0.90 2.93"}}, "notes": ["Some of the clean face's values are from a cell of another width."], "doubts": ["The barrier to getting through the layer from the gas has no estimate here, and may be what limits this step."], "run_times": ["a search for a fragment's layers with the learned potential PET-MAD (184 atoms): 4,902 s on 16 vCPUs (AMD EPYC).", "anneals by molecular dynamics, and relaxations with a learned potential, and not DFT (128 atoms): 99 s on one shared H100.", "relaxations with a learned potential, and not DFT (128 atoms): 2 s on one shared H100.", "rev-vdW-DF2 relaxation of a slab in our DFT code, 4 runs (128 atoms): 282 to 428 s each on 16 vCPUs (AMD EPYC).", "rev-vdW-DF2 single point on a slab in our DFT code, with a search for lower electronic states, 4 runs (128 to 144 atoms): 104 to 2,424 s each on 16 vCPUs (AMD EPYC, Intel Xeon).", "a search for a fragment's poses with the learned potential PET-MAD (116 atoms): 995 s on 16 vCPUs (Intel Xeon).", "a search for a step's saddles with the learned potential PET-MAD, 2 runs (116 to 144 atoms): 925 to 1,296 s each on 16 vCPUs (AMD EPYC).", "a search for a fragment's poses among spectators with the learned potential PET-MAD (144 atoms): 641 s on 16 vCPUs (Intel Xeon).", "rev-vdW-DF2 search for a saddle and its ends in our DFT code, with the learned potential PET-MAD choosing the steps (144 atoms): 2,803 s on 16 vCPUs (Intel Xeon).", "r²SCAN+rVV10 single point on a slab in our DFT code, with a search for lower electronic states, 2 runs (128 to 144 atoms): 758 to 762 s each on 16 vCPUs (Intel Xeon).", "optB88-vdW single point on a slab in our DFT code, with a search for lower electronic states, 2 runs (128 to 144 atoms): 204 to 548 s each on 16 vCPUs (Intel Xeon).", "RPBE single point on a slab in our DFT code, with a search for lower electronic states, 2 runs (128 to 144 atoms): 91 to 100 s each on 16 vCPUs (AMD EPYC).", "rev-vdW-DF2 force constants of an adsorbate by finite differences in our DFT code, 3 runs (144 atoms): 1,300 to 2,528 s each on 16 vCPUs (AMD EPYC, Intel Xeon)."]}